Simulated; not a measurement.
{"formula": "CaGa", "space_group": "Pnma", "property": "optical response and colour of a metal", "method": {"name": "r²SCAN", "program": "dft", "known_error": "In our tests on 21 metals, its reflectance near 633 nm missed the measured one by 4 percentage points in the median, but by 19 to 28 in copper, TiN and AuAl₂, and in an earlier test by 38 in VN."}, "notes": ["The spectrum is that of independent particles, without local fields or spin–orbit coupling. The free electrons' damping isn't calculated, but taken as 0.1 eV. The transitions between bands are smeared by 0.1 eV, and their lifetimes, which would smooth peaks and dips, are left out.", "A reflectance is a flat surface's at normal incidence, and the colour is that of its mirror reflection in daylight. They and ε are means over polarisations. The film is free-standing and has that mean ε, and the sunlight is AM1.5G. The sphere is far smaller than the wavelength, and a value for a range is a mean over photon energy. The dip is the lowest clear local minimum from 390 to 750 nm, and its place is only rough.", "The lowest plasmon is taken as the first energy at which ε₁ rises through zero with an ε₂ under 2, or under 5 if that zero is sharp. The strongest peak of energy loss can lie far higher. Over 8 eV ε₁ often grazes zero, so the plasmon can be many eV wide, and another zero could have counted. Its energy hasn't been tested against measurement."], "structure": {"cell": {"a": 16.302, "b": 4.29, "c": 6.017}, "sites": [["Ca", "4c", 0.035, 0.25, 0.2517], ["Ca", "4c", 0.2868, 0.25, 0.5086], ["Ga", "4c", 0.1124, 0.25, 0.7415], ["Ga", "4c", 0.3596, 0.25, 1.0161]], "relaxed_in": "r²SCAN", "starting_structure": "a calculated one from the Open Quantum Materials Database"}, "values": {"unscreened_plasma_energy_of_free_electrons_eV": 2.82, "least_unscreened_plasma_energy_over_polarisations_eV": 2.69, "polarisation_of_plasmon_and_onset": "none, as they are those of the mean ε", "lowest_plasmon_eV": 11.97, "interband_onset_eV": null, "reflectance_percent": {"450 nm": 43, "550 nm": 47, "633 nm": 55, "650 nm": 56}, "permittivity_at_633_nm": {"ε1": -3.9, "ε2": 14}, "dip_in_reflectance": {"wavelength_nm": 440, "reflectance_percent": 43}, "interband_ε2": {"0.5 eV": 54, "0.75 eV": 26, "1 eV": 23, "1.25 eV": 20, "1.5 eV": 20, "2 eV": 13, "3 eV": 9.0, "5 eV": 5.7}, "plasmonic_quality_−ε1/ε2_at_633_nm": 0.28, "colour_CIELAB": {"L*": 75, "a*": 3, "b*": 5, "C*": 6}, "sunlight_absorbed_by_an_opaque_piece_percent": 46, "daylight_through_a_10_nm_film_percent": 37, "width_of_hyperbolic_range_eV": 0.0, "absorption_of_a_small_sphere_in_water_um2_per_um3": {"400 to 700 nm": 26, "700 to 1350 nm": 7.0}, "mean_interband_ε2_from_800_to_2500_nm": 26}, "ground_state": {"method": "r²SCAN", "program": "dft", "energy_above_hull_meV_per_atom": 1, "magnetic_order": "none"}, "notes_on_the_results": {"notes": ["The free electrons' plasma energy is 2.82 eV (2.9 along a, 2.9 along b and 2.7 along c). The mean ε₁ first rises through zero at 1.20 eV, but with an ε₂ of 21 that is too damped to count as a plasmon. The lowest zero that is sharp, or has little loss, is the plasmon at 11.97 eV.", "Up to 8 eV, the mean ε₂ of the transitions between bands has a local peak of 6.4 at 4.6 eV. It is already over 1 at 0.3 eV, the lowest energy that is looked at, so no onset is given. A clear window, in which it stays under 1 just above the plasmon, is looked for only where the plasmon lies under 5 eV.", "At 633 nm, depending on the polarisation, it reflects 54% along a, 59% along b and 53% along c, a contrast of 6 points.", "Between 0.5 and 5 eV, a small sphere of it in water absorbs with its most prominent peak at 3.54 eV, where its cross-section for each volume is 56 μm² per μm³ and ε is −4.2 + 5.7i for the polarisation that absorbs most. By 5 eV that cross-section has risen further, to 74. The sphere's plasmon needs ε₁ near −3.5 and a small ε₂.", "From 3.26 eV to 5.50 eV, ε₁ is negative for one polarisation and positive for another, and that is the widest of several such stretches. But to count as hyperbolic it has to be larger in size than ε₂ in both, and no such range is 0.05 eV wide. Within that stretch it comes nearest at 3.67 eV, where ε is 2.6 + 4.0i along a, −3.2 + 5.0i along b and 0.06 + 3.9i along c."]}, "run_times": {"this_property": ["r²SCAN single point with independent-particle optics (16 atoms, 140 k-points, 70-point k-mesh for the optics, 250 bands, k·p interpolation between the k-points): 4.7 min on 4 vCPUs (Intel Xeon)."]}}